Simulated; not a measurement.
{"formula": "TaFeAs", "space_group": "Pnma", "property": "phonon-limited electrical resistivity", "method": {"name": "An attempt at harmonic phonons and their coupling to the electrons by linear response in r²SCAN, without spin–orbit coupling, and then at the Boltzmann equation, whose result our own script scales to the converged plasma energy", "program": "dft", "known_error": "In our tests it gave 0.35 to 1.6 times the measured resistivities of 37 compounds, and typically 0.85 times."}, "notes": ["Spin–orbit coupling is left out, which may matter with Ta.", "The remaining notes are on the crystal's structure and ground state.", "A real form can lie above another if it is made at high pressure or temperature. DFT can also misrank two forms, as r²SCAN puts rutile above anatase, and hcp Co above bcc.", "r²SCAN puts the magnetic metals Cr, Fe and Co too low in energy beside many of their compounds, so one that has been made can seem unstable, most of all where that element is among its competing phases.", "r²SCAN can give a metal moments that are too large, or that the real one lacks, and can choose the wrong order."], "caution": "Some of these results are doubtful; see the notes after them.", "structure": {"cell": {"a": 6.289, "b": 3.715, "c": 7.152}, "sites": [["Ta", "4c", 0.0214, 0.25, 0.1772], ["Fe", "4c", 0.1464, 0.25, 0.565], ["As", "4c", 0.2746, 0.25, 0.8789]], "relaxed_in": "r²SCAN", "starting_structure": "a calculated one from the Materials Project"}, "values": {"resistivity_300K_microohm_cm": null}, "ground_state": {"method": "r²SCAN", "program": "dft", "energy_above_hull_meV_per_atom": 160, "magnetic_order": "antiferromagnetic"}, "notes_on_the_results": {"notes": ["No value is given. The ground state has moments, which a run in PBEsol didn't keep, and this calculation is of the crystal without them.", "The run's numbers follow all the same. They may be far off.", "The DFT code relaxed the crystal again in r²SCAN, where its volume is 1.9% smaller. Linear response gave its harmonic phonons and their coupling to the electrons, on a mesh that stands for a supercell 11 Å wide. The electrons' smearing of 0.4 eV, with which the phonons were calculated, can hide a weak charge-density wave. For the sums over the Fermi surface, the phonons and their coupling were interpolated onto a much denser mesh.", "By the Boltzmann equation, phonons give a perfect crystal 63.3 μΩ cm at 300 K, as the inverse of its mean conductivity. It is 68.4 along a, 55.3 along b and 68.2 along c.", "Carriers, in r²SCAN: a plasma energy of 1.78 eV, 0.26 states per eV per atom at the Fermi level, and a root mean square speed of 0.25 × 10⁶ m/s. The plasma energy is a root mean square over directions. It is 1.67 along a, 1.93 along b and 1.72 along c. The density of states is averaged over much less than 0.1 eV, and a mean over that range differs from it.", "Scattering: λ = 0.17, and λ_tr = 0.18 with each collision counted by how much it turns the current. Half of λ_tr comes from phonons under 20.2 meV. The lifetime, by Drude's formula, is 24.5 fs.", "In μΩ cm, the resistivity is 1207 λ_tr over the square of the plasma energy in eV, times 0.94 for how fully 300 K excites the phonons, and times 0.98 for the rest: the current favours the states that scatter least, and the bands change within kT of the Fermi level. With only the temperature and the phonons' excitation changed, as in Ziman's formula, it rises by 0.376% per K at 300 K, and falls to 8.51 μΩ cm at 77 K, where that formula errs high. Half of the resistivity at 77 K comes from phonons under 13.7 meV.", "The mean free path, weighted by the current, is 6.44 nm. A square wire 8 nm wide along b, the best of three directions at right angles, would have 96.9 μΩ cm, if its walls scatter every electron diffusely. Wires in other directions may differ: in our two tests on cubic metals, they gave up to 7% more in NiAl, and about twice as much in ReO₃.", "By Drude's formula, the resistivity is scaled from the plasma energy on the Fermi surface's mesh to the converged one. The mean free path isn't scaled, and its change with the mesh isn't given. With an eighth of the points on the mesh for the Fermi surface, the resistivity comes out within 1%, and the wire's differs by under 1%. The full mesh's density of states is within 3% of the converged one. The phonons' own mesh wasn't refined. At q = (0, 0, 0.5), q = (0, 0.5, 0), q = (0, 0.5, 0.5), q = (0.5, 0, 0.5), q = (0.5, 0.5, 0) and q = (0.5, 0.5, 0.5) in the reciprocal axes of the cell that is given, where a distortion would double the primitive cell, the phonons are merely interpolated, so an instability there could be missed.", "The remaining notes are on the crystal's structure and ground state.", "Another structure of this formula, one from Alexandria in space group F-43m, lies 107 meV per atom below the crystal.", "In its magnetic order, a distortion shifts atoms by up to 0.01 Å, which is averaged out in the structure that is given."]}, "run_times": {"this_property": ["r²SCAN single point, 2 runs (12 atoms): 12 s (48 k-points) and 82 s (540 k-points) on 4 vCPUs (Intel Xeon).", "r²SCAN relaxation (12 atoms, 224 k-points, 7 steps): 7 s on 16 vCPUs (AMD EPYC).", "r²SCAN DFPT electron–phonon coupling with its ground state, Boltzmann resistivity and Eliashberg equations (12 atoms, 324 k-points, 12-point q-mesh, 6,144-point fine k- and q-mesh): 67 min on 60 vCPUs (Intel Xeon).", "Together these used 67 vCPU-hours."]}}